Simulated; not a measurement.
{"property": "binding of a point defect to a dislocation", "host": "InP", "host_structure": "zinc-blende", "dislocation": "30° Shockley partial", "burgers_vector": "1/6⟨112⟩, 2.41 Å long", "line": "⟨110⟩", "glide_plane": "{111}", "core": "P core", "form": "glide set, with its core atoms paired along the line", "defect": "interstitial O", "series": ["Interstitials at the 30° Shockley partial (P core) in InP, by defect", "Interstitial O at the dislocations of InP, by dislocation"], "definition": "The defect's energy in the perfect crystal less that at its best place found at the core, each over the same cell without it, so that a positive value means attraction. The defect is defined by the atoms added and removed, and may take any shape. The main value has the Fermi level at the middle of each method's own gap, and on each side the charge that HSE06 makes stable there, among those found. The cores' own bands keep their filling.", "cell": "A periodic cell of 576 atoms, 16.7 Å long along the line, has two straight dislocations of opposite sign, joined by a ribbon of intrinsic stacking fault. Each lies 20 Å from the nearest other, and the cell was strained to cancel its mean stress, except along the line. The two cores are chemically unlike, and can carry opposite charges, which shifts each one's electrostatic potential. One dislocation takes the defect.", "method": "Plane-wave PAW DFT in our DFT code, at 0 K, with no vibrations or spin–orbit coupling. Every run has a cutoff of 330 eV (the middle of its fade, and below the program's default for many elements) and Gaussian smearing of 0.01 eV. r²SCAN relaxed the structures, at its own lattice. The values in HSE06 and a dielectric-dependent r²SCAN hybrid (10.3% exact exchange, which is 1/ε∞ in r²SCAN) are single points on those. Each supercell's energy follows our DFT code's search for lower electronic states, magnetic ones included. The reference is a perfect supercell of 576 atoms with the same length along the line. Forces are under 0.02 eV/Å, at the k-point (¼, ¼, ¼). Charged cells have Kumagai and Oba's correction, with r²SCAN's static permittivity (a mean of 12.7), and the two cells are aligned by the potential at the atoms farthest from the cores. A charge counts only where our own test finds its carriers bound to the defect, and not spread through the cell or along a core. A carrier that only a hybrid's own relaxation would trap is missed.", "search": "At the core the learned potential PET-MAD made 96 relaxations, from unlike hollows and other places and from random leaps. At each charge of the main search another learned potential relaxed 76 starts. In 80 more in all, the interstitial had changed places with a near atom. DFT relaxed 11 structures: the lowest of those, and at other charges its own lowest and some with a bond opened. The perfect crystal was searched likewise, with 5 in DFT.", "known_errors": "This kind of calculation missed its small check against measurements. In Si, r²SCAN binds neutral O 44% and neutral B 90% more strongly than measured, and neutral Au 53% more weakly, though measurements average over sites. A weaker check of sites, mostly against images of nitride alloys, passed with 9 of 10: in eight cases in GaN, AlN and diamond (four from one experiment) r²SCAN puts the solute on the observed side of the core, as its size alone would, and in GaN it picks the dislocation that gathers more Al, but not the one that gathers more Mg. Binding energies in other hosts, and the charge levels, are unchecked. In 15 repeats, a cell with 1.8 times the atoms changed r²SCAN's binding by 0.025 eV (3%) on average, and by up to 0.08 eV (20%) for a charged dopant in GaAs. In 5, a longer line changed it by 0.016 eV (1%) on average. In 29 random cases, two searches from different seeds, one twice as wide and neither with exchanges of atoms, gave main values within 0.05 eV in 25. For a vacancy and an interstitial in SiC they differed by 0.6 and 0.7 eV (19 and 66%). In 6 cases the energy at some charge differed by over 0.1 eV, so the other charges and the levels are less sure. On 67 bindings in 14 semiconductors, r²SCAN in VASP differed by 0.024 eV (2%) on average, and at most by 0.18 eV (43%), for Cu in InP. That leaves out five in which VASP ended in another spin state, and those in which it gave no value. In 58 tests of r²SCAN, PBEsol and RPBE on small cells, these settings gave forces within 0.5% of those at 600 eV with the default cores.", "charge": {"at_the_core": 0, "in_the_perfect_crystal": 0}, "binding_energy_eV": {"r²SCAN": 0.88, "HSE06": 0.87, "dielectric-dependent r²SCAN hybrid": 0.9}, "agreement": "All find attraction. They span 0.03 eV, or 3% of their mean size.", "by_charge": {"+2": {"r²SCAN at the core": "changes the other dislocation's bonds, probably by passing carriers to it", "r²SCAN in the perfect crystal": "not calculated"}, "0": {"r²SCAN at the core": "1 P + 1 In at 1.57–2.10 Å, 0.0 μB", "r²SCAN in the perfect crystal": "1 P + 1 In at 1.58–2.05 Å, 0.0 μB", "binding_eV": {"r²SCAN": 0.88, "HSE06": 0.87}}, "−2": {"r²SCAN at the core": "1 P + 1 In at 1.59–2.25 Å, 0.0 μB", "r²SCAN in the perfect crystal": "leaves electrons in a band"}}, "charge_levels": {"about": "Transitions between the charges that count, in eV above the perfect crystal's valence edge, so with no shallow, hydrogen-like ones. HSE06 has only the charges that r²SCAN makes stable in or near its gap, at the core or in the crystal. The core's are given only within the window in which the clean core stays neutral, as judged by the clean array's bands and by opening a bond to trap two carriers.", "r²SCAN": {"crystal's_gap": 1.03, "in_the_perfect_crystal": "none found", "window": [0.49, 0.99], "at_the_core": {"0/−2": 0.79}, "binding_eV_with_the_Fermi_level_at_the_window's_ends": [0.88, 1.29]}, "HSE06": {"crystal's_gap": 1.36, "in_the_perfect_crystal": "none found", "window": [0.55, 1.29], "at_the_core": {"0/−2": 1.1}, "binding_eV_with_the_Fermi_level_at_the_window's_ends": [0.87, 1.25]}}, "by_place": {"about": "r²SCAN's binding at each unlike place that it relaxed, with the charge 0 there and in the perfect crystal. It leaves out 1 where the defect didn't hold that charge or the other dislocation changed, which may be lower.", "columns": ["x from the core's middle (Å)", "y", "the clean site's volume (% over the crystal's)", "nearest atoms", "binding (eV)"], "rows": [[0.4, 0.5, 0.4, "1 P + 1 In at 1.57–2.10 Å", 0.88], [-0.8, 0.5, 0.5, "1 P + 1 In at 1.57–2.10 Å", 0.88], [1.0, 2.7, 5.0, "1 P + 1 In at 1.58–2.10 Å", 0.72], [1.1, 2.8, 4.0, "1 P + 1 In at 1.59–2.10 Å", 0.68], [0.4, -1.1, -0.1, "1 P + 1 In at 1.64–2.15 Å", 0.58]]}, "structures_in_r²SCAN": {"about": "Of the main states. Atoms are given in Å from the guest, with z along the line, and at the core y normal to {111}. The crystal's nearest neighbours are 2.56 Å apart. An interstitial's clean site is the six nearest atoms of the clean cell. A Löwdin charge depends on its basis, and suits only a comparison of the two places.", "clean_core": {"period_ang": 8.35, "in_8.35_ang_of_line": {"rings_of_3_4_5_or_7_atoms": {"5": 3}, "atoms_without_their_four_usual_neighbours": {"P bonded to 3 In and 1 P": 2}}, "shortest_and_longest_bonds_ang": {"In–P": [2.51, 2.68], "P–P": [2.24, 2.24]}, "least_and_greatest_bond_angle_deg": [89, 127]}, "at_the_core": {"ang_from_the_core's_middle": 0.7, "side": "away from the extra half-plane (stretched)", "clean_site's_Voronoi_volume_percent_over_the_crystal's": 0.4, "electron's_potential_energy_at_the_clean_site_over_the_far_atoms'_eV": -0.34, "nearest_atoms": "1 P + 1 In at 1.57–2.10 Å", "host_atoms_that_moved_over_0.3_bonds": 0, "Lowdin_charge_e": -0.75, "moment_added_to_the_cell_muB": 0.0, "atoms": ["O 0.00 0.00 0.00", "P -0.91 -1.10 0.65", "In 1.91 0.15 -0.87", "In -3.12 -0.01 0.09", "P -0.69 -1.11 2.89", "P 1.38 2.59 -1.38", "In 0.00 3.21 0.66", "P 2.94 -0.94 1.20", "P -2.50 2.49 0.36", "In 1.62 -0.04 3.19", "In -0.61 -3.54 -0.28", "P 1.31 2.47 2.82", "P 2.76 -0.89 -3.01", "P -3.88 -0.87 -2.21"]}, "in_the_perfect_crystal": {"nearest_atoms": "1 P + 1 In at 1.58–2.05 Å", "host_atoms_that_moved_over_0.3_bonds": 0, "Lowdin_charge_e": -0.77, "moment_added_to_the_cell_muB": 0.0, "relaxation_volume_from_the_cell's_pressure_ang3": 13.8, "atoms": ["O 0.00 0.00 0.00", "P 0.23 1.51 0.42", "In 0.28 -1.97 0.51", "In -0.98 2.24 -1.67", "P 1.54 -2.42 -1.63", "P -2.21 -2.42 0.53", "In 2.72 2.07 0.51", "In -0.94 2.06 2.62", "P 0.27 1.16 -3.64", "P -3.31 1.16 -1.57", "P 1.52 -2.33 2.67", "In 0.27 -1.40 -3.61", "In -3.29 -1.40 -1.56", "P 3.88 1.13 -1.57", "P -3.32 1.13 2.60", "In 3.90 -1.44 -1.56", "In -3.33 -1.44 2.61"]}}, "run_times": ["r²SCAN relaxation of the host alone in the dipole's cell, with a search for lower electronic states, in our DFT code (576 atoms): 53 s on one H100.", "a search of a defect's sites and shapes, with the learned potential PET-MAD, 2 runs (576 atoms): 333 to 451 s each on 16 vCPUs (AMD EPYC).", "r²SCAN relaxation of the defect in the dipole's cell, with a search for lower electronic states, in our DFT code, 11 runs (577 atoms): 54 to 420 s each on one H100.", "relaxations with a learned potential, and not DFT, 9 runs (577 atoms): 7 to 26 s each on one shared H100.", "r²SCAN relaxation of the host after the guest has left, in the dipole's cell, with a search for lower electronic states, in our DFT code (576 atoms): 87 s on one H100.", "HSE06 single point of the defect in the dipole's cell, with a search for lower electronic states, in our DFT code, 2 runs (577 atoms): 139 s each on one H100.", "HSE06 single point of the host alone in the dipole's cell, with a search for lower electronic states, in our DFT code (576 atoms): 116 s on one H100.", "r²SCAN relaxation of carriers that the clean core traps, in the dipole's cell, with a search for lower electronic states, in our DFT code, 2 runs (576 atoms): 64 to 370 s each on one H200.", "HSE06 single point of carriers that the clean core traps, in the dipole's cell, with a search for lower electronic states, in our DFT code (576 atoms): 123 s on one H100.", "dielectric-dependent r²SCAN hybrid single point of the defect in the dipole's cell, with a search for lower electronic states, in our DFT code (577 atoms): 173 s on one H100.", "dielectric-dependent r²SCAN hybrid single point of the host alone in the dipole's cell, with a search for lower electronic states, in our DFT code (576 atoms): 146 s on one H200.", "r²SCAN relaxation of the host alone in the perfect supercell, with a search for lower electronic states, in our DFT code (576 atoms): 46 s on one H100.", "r²SCAN relaxation of the defect in the perfect supercell, with a search for lower electronic states, in our DFT code, 5 runs (577 atoms): 53 to 61 s each on one H100.", "HSE06 single point of the defect in the perfect supercell, with a search for lower electronic states, in our DFT code (577 atoms): 139 s on one H100.", "HSE06 single point of the host alone in the perfect supercell, with a search for lower electronic states, in our DFT code (576 atoms): 111 s on one H200.", "dielectric-dependent r²SCAN hybrid single point of the defect in the perfect supercell, with a search for lower electronic states, in our DFT code (577 atoms): 171 s on one H100.", "dielectric-dependent r²SCAN hybrid single point of the host alone in the perfect supercell, with a search for lower electronic states, in our DFT code (576 atoms): 148 s on one H200."]}